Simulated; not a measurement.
{"conductor": "Cu (fcc)", "grain_boundary": "asymmetric 52.2° boundary (3 -4 0)/(2 -11 10) (Σ75)", "guest": "C", "series": ["One C atom in each repeat of the asymmetric 52.2° boundary (3 -4 0)/(2 -11 10) (Σ75) of Cu (fcc)"], "method_of_the_energies": "Plane-wave PAW DFT in our DFT code, at 0 K, without vibrations or spin–orbit coupling. The periodic cell has 251 atoms, and two boundaries about 15 Å apart, which an inversion makes alike. r²SCAN relaxed its atoms (to 0.015 eV/Å, on a coarser mesh, and without the program's test for saddles) and its third vector. The energies are single points on a mesh of 20 k-points in the whole zone, in a single layer along the normal, with a Gaussian smearing of 0.15 eV extrapolated to none, and with the search for lower electronic states on. Those in PBEsol and RPBE are on r²SCAN's structures, scaled evenly to each method's own bulk volume. The plane waves fade out smoothly around 540 eV in r²SCAN, 510 eV in PBEsol and 510 eV in RPBE. The segregation energy is the cost of moving the guest to the boundary from the perfect crystal, so a negative one favours the boundary. In the perfect crystal the guest has the lowest of 2 forms that r²SCAN relaxed, in holes that a learned potential proposed or in an atom's place. That cell is fixed, and has 144 sites and 78 k-points. Any of the host's atoms that are gained or lost count at the bulk's energy. The clean boundary has the same cutoffs and k-points.", "method_of_the_resistance": "Landauer transmission at zero bias between two semi-infinite perfect crystals, from plane-wave PAW DFT in our DFT code, in r²SCAN, PBEsol and LAK (the meta-GGA of Lebeda, Aschebrock and Kümmel), all on one structure. The junction's potential comes from a slab of 379 atoms, with about 15 Å or more of each crystal, k-points that span 38 Å or more, a Gaussian smearing of 0.1 eV and no search for lower electronic states. Each crystal's potential comes from a bulk run of its own. The plane waves fade out smoothly around 540 eV in r²SCAN, 510 eV in PBEsol and 570 eV in LAK. The conductance per area, G, is averaged over the electrons' energies at 300 K, with the atoms at rest, and is summed over 62 inequivalent k-points in r²SCAN, on a fixed mesh of 12×10. With G₁ and G₂ the perfect crystals' ballistic conductances, the specific resistance is 1/G − (1/G₁ + 1/G₂)/2, a formula that takes the arriving electrons' directions to be randomised. 1 fΩ m² is 10⁻¹⁵ Ω m². The junction is one boundary of the periodic cell, cut midway to the next on each side, and not relaxed again. The program's second, refined self-consistent run was left out.", "structure_found_by": "The clean boundary is the lowest that r²SCAN relaxed after a search on learned potentials. The learned potential PET-MAD relaxed one C atom in each of 176 of the boundary's holes, which gave 70 unlike sites that lie within 4 Å of its plane and beside a disturbed atom. This series takes that potential's three lowest, and others spread evenly over its ranks. This one was number 2 from the lowest, and r²SCAN relaxed it, with no annealing. The guests repeat with the cell.", "tests": "For three lone O and C atoms at such boundaries in Ru and Cu, finer meshes at the boundary changed the segregation energy by at most 0.025 eV (2.5%). A finer sum over k-points, with 15 Å of each crystal in place of 11, changed the added resistance by at most 3% of itself. Thicker grains weren't tested with a guest. Without one, grains about 1.7 times as thick changed the resistance by 7% in MoSi2, by 4% in Cu and by under 2% in seven other conductors. On 15 ordered grain boundaries in 11 conductors, 25 Å of each crystal in the slab changed the resistance by at most 0.5%. As a second code, SIESTA with TBtrans repeated 21 of our smaller general boundaries and faults in PBEsol, on the same structures and by the same formula. Of those, 9 had guests, and all were drawn at random. Our DFT code's whole resistance differed from SIESTA's by a median 0.9%, and by at most 19%.", "lab_check": "We found no usable measurement of what a known amount of an impurity adds to a boundary's resistance. On elemental metals' clean boundaries this method missed its lab check, as in earlier studies, since real polycrystals resisted up to several times as much. These energies haven't been compared with measurements.", "geometry": {"chosen": "At random, from the boundaries with unlike planes on the two sides that fit a small periodic cell, are turned by over 15° and lie over 10° from a symmetric one, leaving out those near Σ3 to Σ11. It stands for a general boundary, but isn't a draw from a real film's.", "lower grain": {"plane": "(3 -4 0)", "along_x": "[4 3 1]"}, "upper grain": {"plane": "(2 -11 10)", "along_x": "[5 0 -1]"}, "disorientation_deg": 52.2, "that_smallest_equivalent_rotation's_axis_from_the_boundary's_normal_deg": 90, "sigma": 75, "largest_strain_of_either_grain_in_the_plane_percent": 0.0, "r²SCAN_lattice_constants_A": [3.576, 3.576, 3.576]}, "guests_per_nm2": 1.04, "segregation_energy_eV": {"r²SCAN": -0.91, "PBEsol": -0.94, "RPBE": -0.65}, "resistance": {"r²SCAN": {"specific_resistance_fOhm_m2": 0.293, "conductance_per_fOhm_m2": 0.8701, "perfect_crystal's_ballistic_conductance_per_fOhm_m2": 1.17, "percent_of_channels_reflected": 25.5, "percent_that_must_reflect_for_want_of_a_channel_at_the_same_wavevector_of_this_cell": 3.0, "change_in_the_resistance_on_every_other_k_point_percent": -0.6}, "PBEsol": {"specific_resistance_fOhm_m2": 0.29, "conductance_per_fOhm_m2": 0.8732, "perfect_crystal's_ballistic_conductance_per_fOhm_m2": 1.17, "percent_of_channels_reflected": 25.3, "percent_that_must_reflect_for_want_of_a_channel_at_the_same_wavevector_of_this_cell": 3.0, "change_in_the_resistance_on_every_other_k_point_percent": -0.4}, "LAK": {"specific_resistance_fOhm_m2": 0.302, "conductance_per_fOhm_m2": 0.8624, "perfect_crystal's_ballistic_conductance_per_fOhm_m2": 1.17, "percent_of_channels_reflected": 26.1, "percent_that_must_reflect_for_want_of_a_channel_at_the_same_wavevector_of_this_cell": 3.0, "change_in_the_resistance_on_every_other_k_point_percent": -0.7}}, "its_range_across_methods_as_percent_of_their_mean": 4.2, "resistivity_that_one_such_boundary_across_a_line_every_10_nm_would_add_uOhm_cm": {"r²SCAN": 2.93, "PBEsol": 2.9, "LAK": 3.02}, "the_clean_boundary": {"r²SCAN_energy_J_m2": 0.93, "specific_resistance_fOhm_m2": {"r²SCAN": 0.196, "PBEsol": 0.195, "LAK": 0.202}}, "added_resistance": {"fOhm_m2": {"r²SCAN": 0.097, "PBEsol": 0.095, "LAK": 0.1}, "as_percent_of_the_clean": {"r²SCAN": 49.7, "PBEsol": 48.5, "LAK": 49.7}, "agreement": "Every method has the resistance rise.", "fOhm_m2_on_every_other_k_point": {"r²SCAN": 0.093, "PBEsol": 0.091, "LAK": 0.097}}, "the_boundary": {"about": "In r²SCAN, against the perfect crystal with as many atoms. An atom is disturbed if its dozen or so nearest neighbours lie, as a root mean square, over 0.25 Å from their places on either side. Those counts, the distances and the holes are of the host's atoms alone. A guest's neighbours reach to 1.25 times its shortest bond to another element, allowing for the atoms' sizes.", "guests": [{"height_over_the_boundary's_plane_A": -1.0, "neighbours_A": [["Cu", 1.97], ["Cu", 2.0], ["Cu", 2.04], ["Cu", 2.05], ["Cu", 2.06], ["Cu", 2.06], ["Cu", 2.33], ["Cu", 2.41]], "Voronoi_volume_A3": 7.7, "Bader_charge_e": -1.04}], "the_guest_in_the_bulk": {"sort": "an added atom", "neighbours_A": [["Cu", 1.9], ["Cu", 1.91], ["Cu", 1.91], ["Cu", 1.91], ["Cu", 1.91], ["Cu", 1.91]], "Voronoi_volume_A3": 6.9, "Bader_charge_e": -1.01}, "farthest_that_a_host_atom_moved_A": 0.31, "with_the_guests": {"repeat's_area_A2": 95.9, "excess_volume_A3_per_A2": 0.27, "disturbed_atoms_per_nm2": 39.6, "thickness_of_their_layer_A": 6.0, "change_in_pairs_within_3.05_A_per_nm2": {"Cu–Cu": -15.6}, "shortest_distances_A": {"Cu–Cu": {"here": 2.31, "in_the_bulk": 2.53}}, "roomiest_hole's_distance_to_its_atoms_A": {"here": 2.01, "in_the_bulk": 1.79}}, "clean": {"repeat's_area_A2": 95.9, "excess_volume_A3_per_A2": 0.21, "disturbed_atoms_per_nm2": 38.6, "thickness_of_their_layer_A": 5.9, "change_in_pairs_within_3.05_A_per_nm2": {"Cu–Cu": -10.4}, "shortest_distances_A": {"Cu–Cu": {"here": 2.29, "in_the_bulk": 2.53}}, "roomiest_hole's_distance_to_its_atoms_A": {"here": 2.0, "in_the_bulk": 1.79}}}, "structure": {"repeat_in_the_plane_A": [[9.1162, 0.0, 0.0], [2.1037, 10.5187, 0.0]], "lower_crystal": {"fills_the_heights_below_A": -0.179, "vectors_A": [[0.7012, 3.5062, 0.0], [-8.415, 3.5062, 0.0], [-2.4544, 0.4909, 0.3576]], "atoms_A": [["Cu", 0.0, 0.0, 0.0]]}, "atoms_between_A": [["Cu", 0.697, 3.5, -0.015], ["Cu", 0.0, 0.0, 0.0], ["Cu", 1.407, 7.018, 0.015], ["Cu", 8.062, 7.505, 0.35], ["Cu", 7.36, 3.997, 0.363], ["Cu", 6.654, 0.491, 0.366], ["Cu", 5.61, 7.991, 0.712], ["Cu", 4.203, 0.981, 0.719], ["Cu", 4.907, 4.492, 0.729], ["Cu", 2.45, 4.983, 1.058], ["Cu", 1.749, 1.464, 1.062], ["Cu", 3.154, 8.487, 1.069], ["Cu", 9.117, 5.477, 1.428], ["Cu", 8.398, 1.957, 1.43], ["Cu", 9.807, 8.98, 1.431], ["Cu", 6.658, 5.964, 1.784], ["Cu", 5.954, 2.459, 1.792], ["Cu", 7.349, 9.46, 1.796], ["Cu", 4.201, 6.458, 2.134], ["Cu", 4.901, 9.942, 2.15], ["Cu", 3.508, 2.947, 2.16], ["Cu", 1.038, 3.431, 2.457], ["Cu", 2.435, 10.439, 2.489], ["Cu", 1.75, 6.96, 2.516], ["Cu", 8.406, 7.44, 2.853], ["Cu", 7.716, 3.947, 2.861], ["Cu", 6.978, 0.405, 2.886], ["Cu", 4.54, 0.895, 3.218], ["Cu", 5.944, 7.911, 3.229], ["Cu", 5.268, 4.441, 3.254], ["Cu", 2.793, 4.917, 3.525], ["Cu", 2.092, 1.383, 3.548], ["Cu", 3.49, 8.414, 3.589], ["Cu", 8.721, 1.874, 3.91], ["Cu", 9.484, 5.421, 3.926], ["Cu", 10.142, 8.912, 3.94], ["Cu", 6.3, 2.413, 4.265], ["Cu", 7.021, 5.925, 4.308], ["Cu", 7.66, 9.347, 4.339], ["Cu", 4.525, 6.382, 4.631], ["Cu", 3.891, 2.881, 4.666], ["Cu", 5.222, 9.846, 4.67], ["Cu", 1.356, 3.346, 4.883], ["Cu", 2.741, 10.371, 4.973], ["Cu", 2.129, 6.907, 5.058], ["Cu", 8.759, 7.361, 5.327], ["Cu", 8.084, 3.914, 5.342], ["Cu", 7.257, 0.302, 5.427], ["Cu", 4.853, 0.819, 5.664], ["Cu", 6.183, 7.785, 5.799], ["Cu", 5.719, 4.511, 5.853], ["Cu", 3.093, 4.768, 5.942], ["Cu", 2.459, 1.318, 5.997], ["Cu", 3.792, 8.39, 6.17], ["Cu", 8.979, 1.786, 6.391], ["Cu", 9.858, 5.37, 6.501], ["Cu", 10.402, 8.929, 6.517], ["Cu", 6.625, 2.34, 6.65], ["Cu", 7.907, 9.093, 6.978], ["Cu", 4.524, 6.267, 7.112], ["C", 9.443, 7.256, 7.207], ["Cu", 1.587, 3.15, 7.236], ["Cu", 5.52, 9.862, 7.243], ["Cu", 4.33, 3.054, 7.289], ["Cu", 7.625, 6.342, 7.293], ["Cu", 3.093, 10.389, 7.383], ["Cu", 8.219, 3.871, 7.788], ["Cu", 2.286, 7.147, 7.826], ["Cu", 5.322, 0.713, 7.97], ["Cu", 7.751, 0.411, 8.164], ["Cu", 2.735, 4.824, 8.34], ["Cu", 5.864, 7.774, 8.376], ["Cu", 2.938, 1.477, 8.467], ["Cu", 6.016, 5.04, 8.555], ["Cu", 9.291, 8.313, 8.867], ["Cu", 6.388, 2.657, 8.974], ["Cu", 9.555, 5.761, 8.985], ["Cu", 3.687, 8.844, 9.192], ["Cu", 0.843, 3.316, 9.443], ["Cu", 0.956, 0.839, 9.497], ["Cu", 4.073, 6.384, 9.564], ["Cu", 7.176, 9.415, 9.697], ["Cu", 4.296, 3.745, 9.798], ["Cu", 7.462, 6.802, 9.927], ["Cu", 4.681, 1.341, 10.113], ["Cu", 7.811, 4.333, 10.211], ["Cu", 10.588, 9.812, 10.336], ["Cu", 8.131, 1.846, 10.392], ["Cu", 1.909, 7.342, 10.407], ["Cu", 2.237, 4.884, 10.726], ["Cu", 4.993, 10.373, 10.752], ["Cu", 2.541, 2.336, 10.882], ["Cu", 5.427, 7.923, 10.888], ["Cu", 5.726, 5.37, 11.114], ["Cu", 8.858, 8.365, 11.345], ["Cu", 6.462, 0.345, 11.36], ["Cu", 6.078, 2.895, 11.402], ["Cu", 9.226, 5.891, 11.54], ["Cu", 3.289, 8.9, 11.818], ["Cu", 9.558, 3.4, 11.839], ["Cu", 0.782, 0.882, 11.907], ["Cu", 3.646, 6.425, 12.047], ["Cu", 3.958, 3.916, 12.282], ["Cu", 6.776, 9.449, 12.308], ["Cu", 4.305, 1.414, 12.447], ["Cu", 7.125, 6.924, 12.472], ["Cu", 7.47, 4.444, 12.731], ["Cu", 10.285, 9.909, 12.858], ["Cu", 7.816, 1.92, 12.883], ["Cu", 1.521, 7.433, 12.933], ["Cu", 1.855, 4.95, 13.191], ["Cu", 4.662, 10.449, 13.334], ["Cu", 2.196, 2.448, 13.364], ["Cu", 5.041, 7.963, 13.411], ["Cu", 5.371, 5.461, 13.638], ["Cu", 5.715, 2.963, 13.857], ["Cu", 6.078, 0.449, 13.866], ["Cu", 8.52, 8.468, 13.872], ["Cu", 8.873, 5.979, 14.073], ["Cu", 9.208, 3.476, 14.31], ["Cu", 2.932, 8.978, 14.362], ["Cu", 0.455, 0.967, 14.376], ["Cu", 3.273, 6.487, 14.54], ["Cu", 3.606, 3.99, 14.778], ["Cu", 6.421, 9.51, 14.844], ["Cu", 3.953, 1.495, 14.883], ["Cu", 6.775, 7.002, 14.992]], "upper_crystal": {"fills_the_heights_above_A": 15.112, "vectors_A": [[9.1162, 0.0, 0.0], [2.1037, 10.5187, 0.0], [0.3506, -2.5011, 0.1192]], "atoms_A": [["Cu", 6.769, 7.004, 15.052]]}}, "run_times": ["relaxations of the guest in the boundary's holes, on the learned potential PET-MAD (251 atoms): 736 s on 32 vCPUs (Intel Xeon).", "r²SCAN relaxation of the boundary with its guest, in our DFT code (251 atoms): 17 s on one H200.", "r²SCAN single points of the grains' perfect crystals, in our DFT code, 2 runs (1 atoms): 8 to 14 s each on one H200.", "r²SCAN relaxation of the clean boundary, in our DFT code (249 atoms): 11 s on one H200.", "relaxations of the guest in the perfect crystal's holes, on the learned potential PET-MAD (145 atoms): 98 s on 32 vCPUs (AMD EPYC).", "r²SCAN relaxation of the guest in the perfect crystal, in our DFT code, 2 runs (144 to 145 atoms): 13 to 19 s each on one H200.", "r²SCAN single point of the perfect supercell, in our DFT code (144 atoms): 45 s on 16 vCPUs (AMD EPYC).", "r²SCAN single point of the guest in the perfect crystal, in our DFT code (145 atoms): 86 s on one H200.", "r²SCAN single point of the perfect supercell, in our DFT code (144 atoms): 127 s on one H200.", "PBEsol relaxation of the bulk, in our DFT code (1 atoms): 6 s on 16 vCPUs (AMD EPYC).", "PBEsol single point of the guest in the perfect crystal, in our DFT code (145 atoms): 51 s on one H200.", "PBEsol single point of the perfect supercell, in our DFT code (144 atoms): 35 s on one H200.", "RPBE relaxation of the bulk, in our DFT code (1 atoms): 6 s on 16 vCPUs (AMD EPYC).", "RPBE single point of the guest in the perfect crystal, in our DFT code (145 atoms): 93 s on one H200.", "RPBE single point of the perfect supercell, in our DFT code (144 atoms): 41 s on one H200.", "r²SCAN single point of the bicrystal with its guests, in our DFT code (251 atoms): 89 s on one H100.", "PBEsol single point of the bicrystal with its guests, in our DFT code (251 atoms): 38 s on one H200.", "PBEsol single points of the grains' perfect crystals, in our DFT code (1 atoms): 14 s on one H200.", "RPBE single point of the bicrystal with its guests, in our DFT code (251 atoms): 49 s on one H200.", "RPBE single points of the grains' perfect crystals, in our DFT code (1 atoms): 12 s on one H200.", "r²SCAN single point of the bicrystal, in our DFT code (249 atoms): 128 s on one H200.", "PBEsol single point of the bicrystal, in our DFT code (249 atoms): 43 s on one H200.", "RPBE single point of the bicrystal, in our DFT code (249 atoms): 45 s on one H200.", "r²SCAN transmission in our DFT code, 2 runs (378 to 379 atoms): 236 to 258 s each on one H200.", "PBEsol transmission in our DFT code, 2 runs (378 to 379 atoms): 226 to 231 s each on one H200.", "LAK transmission in our DFT code (379 atoms): 295 s on one H100.", "LAK transmission in our DFT code (378 atoms): 264 s on one H200.", "r²SCAN relaxation of the boundary with its guests taken out again, in our DFT code (249 atoms): 16 s on one H200."]}